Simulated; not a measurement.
{"formula": "MgCd2Se2S", "space_group": "Cmc2_1", "property": "point defect", "of": {"defect": "Cr on Mg's site"}, "method": {"name": "r²SCAN+rVV10 supercell at one k-point, searched from several starting structures in PBEsol, corrected for its size, and set against HSE06's band edges", "program": "VASP 6.6.1, with our DFT code for the band edges and the permittivity, and pydefect 0.10.1 for the correction", "known_error": "Twenty-nine levels of Ti to Cu, nearly all in tetrahedral semiconductors, were 0.2 eV from measured ones on average, but both in gaps of over 3.5 eV were 0.8 too high; formation energies were 0.5 eV off for Schottky and Frenkel pairs, nearly all in halides, and a like calculation of neutral oxygen vacancies was 0.8 eV off."}, "notes": ["Charges from +4 to −2 were calculated, in a supercell of 48 atoms whose images lie 10.0 Å apart. There, at one mean-value k-point, away from Γ, VASP relaxed 35 defect structures with PBEsol, and then, with r²SCAN+rVV10, the best at each charge that the defect held. A relaxation stops, often at its first step in the second functional, once it is predicted to gain under 4 meV more in the first or 8 meV in the second, and that gain is counted. One that runs out of steps may have up to 50 meV left. The size correction (after Kumagai and Oba) uses a static permittivity of 8.1 to 8.7 by axis.", "The remaining notes are on the crystal's structure and ground state.", "The gap in r²SCAN+rVV10 is typically 20 to 30% too narrow, by our tests."], "caution": "Some of these results are doubtful; see the notes after them.", "structure": {"cell": {"a": 12.679, "b": 7.286, "c": 6.844}, "sites": [["Mg", "4a", 0, 0.153, 0], ["Cd", "8b", 0.1608, 0.3266, 0.4818], ["Se", "8b", 0.1607, 0.327, 0.869], ["S", "4a", 0, 0.1538, 0.3571]], "relaxed_in": "r²SCAN+rVV10", "starting_structure": "a calculated one from the Alexandria database"}, "values": {"host_band_gap_eV": 2.46, "stable_charges": [2, 1, 0, -1], "transition_levels": [{"charges": "+2/+1", "above_valence_band_eV": 0.29, "below_conduction_band_eV": 2.18}, {"charges": "+1/0", "above_valence_band_eV": 1.2, "below_conduction_band_eV": 1.26}, {"charges": "0/-1", "above_valence_band_eV": 2.42, "below_conduction_band_eV": 0.05}], "formation_energy_with_fermi_level_at_valence_band_top_eV": {"+2": -0.74, "+1": -0.45, "0": 0.75, "-1": 3.16}, "formation_energy_with_fermi_level_in_mid_gap_eV": 0.75, "growth_for_these_energies": {"favours_the_defect": "most", "chemical_potentials_from_elements_at_0_K_eV": {"Cr": 0.0, "Mg": -1.58}, "in_equilibrium_with": ["the phases into which the crystal would decompose, in its place", "elemental Cr", "solid MgS from the Materials Project", "solid Cr₅S₆ from the Materials Project"]}, "unpaired_electrons": {"+2": 2, "+1": 3, "0": 4, "-1": 5}, "capture_of_a_carrier": {"charge_before": 1, "captures": "electron", "zero_phonon_line_eV": 1.26, "relaxation_energy_eV": 0.35, "mean_phonon_energy_meV": 27, "huang_rhys_factor": 12.8, "classical_barrier_to_nonradiative_capture_eV": 0.61, "emission_peak_if_radiative_eV": 0.92, "emission_width_at_300_K_eV": 0.33}}, "ground_state": {"method": "r²SCAN+rVV10", "program": "our DFT code", "energy_above_hull_meV_per_atom": 42, "magnetic_order": "none"}, "notes_on_the_results": {"notes": ["Aligned by the mean electrostatic potential, HSE06's valence-band top lies 0.32 eV below r²SCAN+rVV10's, and its conduction-band bottom 0.19 eV above r²SCAN+rVV10's, whose gap is 1.95 eV with the supercell's settings. Unless it is said below, a deep level stays put while those edges move, so its depth changes by that edge's shift.", "At a charge of +2, with two unpaired electrons and 85% of the atoms' spin on one Cr, it has 2 S at 2.24 Å and 2 Se at 2.36 Å, where Mg had 2 S at 2.44 Å and 2 Se at 2.56 Å. At a charge of +1, with three unpaired electrons and 92% of the atoms' spin on one Cr, it has 2 S at 2.31 to 2.34 Å and 2 Se at 2.44 Å, where Mg had 2 S at 2.44 Å and 2 Se at 2.56 Å. At a charge of 0, with four unpaired electrons and 95% of the atoms' spin on one Cr, it has 2 S at 2.36 to 2.40 Å and 2 Se at 2.55 Å, where Mg had 2 S at 2.44 Å and 2 Se at 2.56 Å. At a charge of −1, with five unpaired electrons and 93% of the atoms' spin on one Cr, it has 2 S at 2.40 Å and 2 Se at 2.61 Å, where Mg had 2 S at 2.44 Å and 2 Se at 2.56 Å, and lies 0.3 Å off the site.", "These energies put the crystal 42 meV per atom above its competing phases of other formulas, so it is taken as level with them, which narrows the chemical potentials' range or fixes them.", "At a charge of +1 the defect can capture an electron from the conduction-band bottom, which frees 1.26 eV. The atoms then move, by 2.7 amu^½ Å in mass-weighted distance, and give 0.35 eV to phonons, so the emission peaks at 0.92 eV. Of that relaxation, 0.11 eV is the correction for the cell's size, mostly for the ions' polarisation beyond it. The motion and its forces are only those within the cell. By the forces that set off that motion, the phonons' mean energy is 27 meV, and so the Huang–Rhys factor is 13. That makes the band 0.23 eV wide at half its height in the cold, and 0.33 eV at 300 K. The two states' parabolas cross 0.61 eV up, which is the classical barrier to capture without light. Any error in HSE06's gap passes into these energies. Stiff modes rule the phonons' mean energy, so the Huang–Rhys factor is a lower bound. This isn't the light of a transition within Cr's own d or f shells, which wasn't calculated. In our tests in GaN, this method's emission peaks were 0.15 to 0.9 eV too low.", "Where Cr has a partly filled d or f shell, its levels are less sure, since r²SCAN misplaces such a shell. That near the valence-band top, and at so high a charge, (+2/+1) may not lie in the gap at all, given the error of the correction for the cell's size.", "With the Fermi level at the valence-band top, the formation energy is 1.20 eV at a charge of +4 and 9.52 eV at −2. By these runs those charges are never stable, and in a larger cell the defect may not keep them.", "With the Fermi level less than 0.45 eV above the valence-band top its energy is below zero, so it would form until it had pushed the Fermi level back.", "The level (+2/+1) lies inside r²SCAN's own valence band, and would leave the gap if it moved with that edge to HSE06's. The level (0/−1) lies inside r²SCAN's own conduction band, and would leave the gap if it moved with that edge to HSE06's. The level (0/−1) lies so near the conduction-band bottom that the charge −1 may not be stable. Only the nearest neighbours are listed, so longer bonds may be left out. HSE06 often makes so wide a gap too narrow, by a few tenths of an eV or, in the widest, by over 2 eV, so levels may lie further from one edge or both than is given, and one just inside the true gap may be missed. The edges' error also passes into the formation energies of charged states, and of those with a shallow or localised carrier."]}, "run_times": {"this_property": ["Our DFT code, r²SCAN single point, 2 runs (12 atoms): 14 s (36 k-points) and 30 s (120 k-points) on 4 vCPUs (AMD EPYC).", "Our DFT code, r²SCAN single point with band energies, 2 runs (12 atoms, 36 k-points): 13 s (bands at 4 k-points) and 38 s (bands at 55 k-points) on 4 vCPUs (AMD EPYC).", "Our DFT code, HSE06 single point with band energies (12 atoms, 36 k-points, bands at 1 k-point): 86 s on 16 vCPUs (AMD EPYC).", "Our DFT code, r²SCAN single point with band energies (12 atoms, 64 k-points, bands at 4 k-points): 12 s on 4 vCPUs (AMD EPYC 9R45).", "Our DFT code, r²SCAN DFPT Γ-point phonons, permittivity and Born charges with their ground state (12 atoms, 60 k-points, 5×5×5 k-mesh for the density and further k-points of its own for the field's response): 7.2 min on 4 vCPUs (Intel Xeon 6975P-C).", "pydefect, finite-size charge corrections, 38 runs: 2 to 3 s each on 4 vCPUs, summing to 90 s.", "Its runs, timed or not, include those on the perfect crystal, and any on an element, but not those behind its hull of competing phases."]}}